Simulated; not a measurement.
{"formula": "BiPaS3", "space_group": "P2_1/m", "property": "effective masses", "method": {"name": "r²SCAN+rVV10 without spin–orbit coupling or phonons, as the bare bands' conductivity masses, averaged over each edge's carriers at 300 K", "program": "The DFT code and BoltzTraP2 26.3.1", "known_error": "Our tests don't cover masses that fail their checks, or that are from a gap under 0.1 eV."}, "notes": ["In reality an actinide's 5f bands are much changed by spin–orbit coupling and by correlation, which are left out, so the figures for any edge that is made of them are only a rough guide.", "The remaining notes are on the crystal's structure and ground state.", "Few compounds of Pa have been made, so a missing competing phase is likelier than usual.", "Without spin–orbit coupling, the gap in r²SCAN+rVV10 of a compound of Pb, Bi or Po can be far wider than the real one, as it is in PbTe and Bi₂Te₃."], "caution": "Some of these results are doubtful; see the notes after them.", "structure": {"cell": {"a": 7.406, "b": 3.953, "c": 8.869, "beta": 108.54}, "sites": [["Bi", "2e", 0.1591, 0.25, 0.0684], ["Pa", "2e", 0.7153, 0.25, 0.4004], ["S", "2e", 0.0935, 0.25, 0.3946], ["S", "2e", 0.2838, 0.25, 0.8205], ["S", "2e", 0.5588, 0.25, 0.6457]], "relaxed_in": "r²SCAN+rVV10", "starting_structure": "a calculated one from the Alexandria database"}, "values": {"electron_mass_mₑ": null, "hole_mass_mₑ": null}, "ground_state": {"method": "r²SCAN+rVV10", "program": "dft", "energy_above_hull_meV_per_atom": 44, "magnetic_order": "none"}, "notes_on_the_results": {"notes": ["Carrier masses, by BoltzTraP2 on the DFT code's bands in r²SCAN+rVV10 without spin–orbit coupling, whose gap is 0.06 eV. They are averaged over the carriers in all of a band edge's valleys at 300 K, with one relaxation time. Below, k is in the reciprocal axes of the conventional cell. The figures in these notes are only a guide, and aren't given as values.", "Electrons, whose edge lies at a point near k = (0.02, 0.44, 0.27): 2.78 mₑ at 8° from a, 5.84 along b and 13.2 at 8° from the normal to the ab plane, with a harmonic mean of 4.94. Their density-of-states mass, with all bands and valleys, is 11.6 mₑ. At the edge's own wavevector, the next band lies 0.02 eV higher. Among the states within 0.1 eV of the edge, that vertical distance falls to zero.", "Holes, whose edge lies at Γ: 0.15 mₑ along b, 1.68 at 17° from a and 7.02 at 17° from the normal to the ab plane, with a harmonic mean of 0.41. Their density-of-states mass, with all bands and valleys, is 1.50 mₑ. At the edge's own wavevector, the next band lies 0.72 eV lower. Among the states within 0.1 eV of the edge, that vertical distance falls to zero.", "With a gap under 0.1 eV the masses are unsure, since a slight error in the levels could close it, or change a light mass greatly.", "The remaining notes are on the crystal's structure and ground state.", "Spin–orbit coupling takes the ground state's density of states at the Fermi level from 0.00 to 0.95 per eV per atom."]}, "run_times": {"this_property": ["r²SCAN+rVV10 single point with band energies, 7 runs (10 atoms, 168 k-points): from 7 s (bands at 19 k-points) to 19 s (bands at 300 k-points) on 16 vCPUs (Intel Xeon), summing to 84 s.", "BoltzTraP2, band interpolation and Boltzmann transport (10 atoms, 10 bands, 604 irreducible k-points): 33 s on 4 vCPUs (Intel Xeon).", "Together these used 25 vCPU-minutes."]}}